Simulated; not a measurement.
{"formula": "CsK3Cd2Sn2", "space_group": "Pm", "property": "electric field gradients and quadrupole couplings", "method": {"name": "r²SCAN", "program": "dft", "known_error": "In our tests on 74 crystals, 83 quadrupole couplings of various elements lay typically 10% from the measured ones, and within 25% four times in five, though small ones can be far off."}, "notes": ["The gradients are for atoms at rest. Vzz is the tensor's principal value of largest size. A coupling is the size of eQVzz/h, for the isotope's tabulated quadrupole moment Q (Stone, IAEA, INDC(NDS)-0833, 2021). A site's number counts its element's sites in the structure's order.", "Spin–orbit coupling is left out, which can move the gradients at and beside Sn. In our tests it moved some heavy elements' by next to nothing, and Bi's in Bi₂Se₃ by over half."], "caution": "Some of these results are doubtful; see the notes after them.", "structure": {"cell": {"a": 6.906, "b": 6.578, "c": 7.342, "beta": 104.96}, "sites": [["Cs", "1a", 0, 0, 0], ["K", "1a", 0.347, 0, 0.6666], ["K", "1b", 0.0801, 0.5, 0.3652], ["K", "1b", 0.7288, 0.5, 0.6954], ["Cd", "2c", 0.5458, 0.2509, 0.1824], ["Sn", "1a", 0.7816, 0, 0.4554], ["Sn", "1b", 0.2961, 0.5, 0.9179]], "relaxed_in": "r²SCAN", "starting_structure": "a calculated one from the Open Quantum Materials Database"}, "values": {"sites": {"Cs": {"Vzz_1e21_V_per_m2": -4.71, "asymmetry": 0.21, "isotope": "133Cs", "quadrupole_coupling_size_MHz": 0.391, "highest_NQR_line_MHz": 0.083}, "K1": {"Vzz_1e21_V_per_m2": -0.86, "asymmetry": 0.89, "Vzz_axis": "towards a neighbouring Sn", "isotope": "39K", "quadrupole_coupling_size_MHz": 1.26, "highest_NQR_line_MHz": 0.708}, "K2": {"Vzz_1e21_V_per_m2": -1.03, "asymmetry": 0.11, "Vzz_axis": "along its bonds to K and Sn", "isotope": "39K", "quadrupole_coupling_size_MHz": 1.5, "highest_NQR_line_MHz": 0.749}, "K3": {"Vzz_1e21_V_per_m2": -0.86, "asymmetry": 0.93, "Vzz_axis": "towards a neighbouring Sn", "isotope": "39K", "quadrupole_coupling_size_MHz": 1.25, "highest_NQR_line_MHz": 0.708}, "Cd": {"Vzz_1e21_V_per_m2": -24.6, "asymmetry": 0.19}, "Sn1": {"Vzz_1e21_V_per_m2": -7.51, "asymmetry": 0.21}, "Sn2": {"Vzz_1e21_V_per_m2": 4.18, "asymmetry": 0.17}}}, "ground_state": {"method": "r²SCAN", "program": "dft", "energy_above_hull_meV_per_atom": 12, "magnetic_order": "none"}, "notes_on_the_results": {"notes": ["Where the asymmetry is near 1, Vzz's sign and axis say little.", "The remaining notes are on the crystal's structure and ground state.", "In r²SCAN, a gap as narrow as this crystal's is often half the real one, or less."]}, "run_times": {"this_property": ["r²SCAN single point with electric field gradients (8 atoms, 120 k-points): 38 s on 4 vCPUs (Intel Xeon)."]}}